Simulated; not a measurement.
{"material": "amorphous SiO₂/largely crystalline HfO₂ with an oxide layer of 75% Ag and 25% Be", "family": "dipole layers between amorphous silica and largely crystalline hafnia", "design": {"dopant": "Be", "codopant": "Ag", "share": 75}, "added_cations_1e14_per_cm2": {"Ag": 5.44, "Be": 1.81}, "method": "Learned potentials made this structure. NEP89 quenched the two films, and PET-MAD relaxed them, and then, with every mass set to 25 u, melted the middle of the stack at 5000 K, held it at 3200 K for 4.5 ps, cooled it to 1400 K in 9 ps and then to 100 K, and relaxed it. r²SCAN at 500 eV (PAW, Γ point, dipole correction) then relaxed it for up to 12 steps, towards 0.12 eV/Å. Atoms tagged 0 stayed where the potentials put them, and those tagged 2 moved as one body. The undoped stacks' and crystalline oxides' values were calculated beforehand in the DFT code, with the same PAW files. A threshold shift is the vacuum step of a blank, which is the same stack with a layer of HfO₂, less this stack's.", "check_against_measurements": "This method missed its check: for six elements, differences between mean shifts were 0.32 V off, where 0.25 was allowed and predicting no change gives 0.44. That supports a large change's direction, and not its size. The other quantities are unchecked. No measured shift was compared for Ag. No measured shift was compared for Be.", "limits": "There is no silicon channel, gate metal or fixed charge, and the layer was put at the interface by hand. The potentials have no explicit long-range electrostatics. PET-MAD's energies favour large dipoles more than r²SCAN's do, so it probably exaggerates differences between layers. The slab's free faces can set its gap. The melt's height is fixed by an assumed volume for each oxide, which the added thickness mostly repeats.", "note": "This is one small glass. Its step scatters from glass to glass by 0.6 to 1.2 V, depending on the layer, so only the mean of many is a prediction. A state's shares are as the DFT code divides it among the atoms, and another division would give other shares.", "zero_of_the_shifts": "The blank only adds HfO₂ to HfO₂, which should shift nothing, yet its vacuum step lies 0.26 ± 0.05 V from that of the stack with no layer, for an unknown cause. So the zero of these shifts is unsure by about that much, and those from the blank were mostly more negative than the measured ones.", "threshold_shift_of_all_cells_V": {"mean": -0.872, "standard_error": 0.078, "cells": 122, "mean_from_the_stack_with_no_layer": -0.612}, "r2SCAN": {"vacuum_step_hafnia_less_silica_eV": -0.116, "slab_gap_eV": 2.272, "highest_filled_state_shares": {"O": 0.4, "Si": 0.02, "Hf": 0.01, "Be": 0.0, "Ag": 0.56}, "lowest_empty_state_shares": {"O": 0.4, "Si": 0.04, "Hf": 0.02, "Be": 0.01, "Ag": 0.52}, "threshold_shift_V": -1.574, "largest_force_left_eV_per_angstrom": 0.081, "dopants": {"Ag": {"effective_coordination_number": 2.76, "oxygen_bond_angstrom": 2.298, "share_of_its_oxygens_on_Si": 0.41, "share_of_its_oxygens_on_Hf": 0.71}, "Be": {"effective_coordination_number": 2.97, "oxygen_bond_angstrom": 1.554, "share_of_its_oxygens_on_Si": 0.33, "share_of_its_oxygens_on_Hf": 0.67}}, "Si_O_Si_bridges": 42, "oxygens_on_one_Si": 12, "O_O_bonds": 0}, "structure_from_the_learned_potentials": {"cell_angstrom": [10.5, 10.5, 28.0], "elements": "O O O O O O O O O Si O O Si Si O Si Si Si O O O O O O O Si O O O O O Si O O O O O O O O O O Si Si Si O Si O O O Si O O O Si Si O O Si Si Si O Si O Si Si O O Si O Si Si O Hf O O O O O O O Hf Hf O O O Hf Hf O Hf O O O Hf Hf O Hf O O O Hf O O O O O O Hf O O O O Hf O O Hf O Hf Hf O O O O Hf O Hf O O O O O Hf O Hf Hf O Hf Hf O Hf O Hf O O Be O Ag Be Ag Ag Ag O O Ag O Ag O", "tags": "1001000100101011101011011101100011011110001100100000001011101111101100002221211212211121211222111111121212112122211111221221121112222212212221221111111111111", "positions_angstrom": [[2.562, 2.668, 9.917], [7.977, 2.748, 6.699], [0.426, 9.484, 7.281], [2.357, 0.141, 12.838], [2.584, 2.646, 5.571], [4.185, 0.449, 6.032], [9.515, 9.741, 5.094], [1.426, 5.623, 9.582], [2.039, 4.202, 7.598], [7.746, 1.691, 7.894], [0.28, 9.538, 11.941], [6.371, 1.012, 7.438], [2.667, 1.176, 9.28], [0.568, 9.525, 5.655], [3.036, 5.04, 15.133], [5.285, 5.105, 9.54], [1.667, 5.837, 11.173], [9.56, 9.828, 8.069], [6.505, 10.267, 10.017], [1.297, 8.131, 5.157], [8.583, 5.902, 10.061], [4.198, 0.708, 9.438], [8.597, 4.931, 5.457], [0.168, 6.093, 11.762], [7.66, 2.083, 9.48], [3.41, 3.349, 11.15], [0.085, 3.268, 6.069], [4.428, 7.227, 15.636], [5.422, 6.352, 10.589], [8.351, 9.051, 7.314], [9.152, 0.88, 7.899], [5.559, 10.349, 6.69], [3.847, 2.405, 12.326], [8.193, 5.735, 12.734], [2.138, 6.81, 7.333], [1.735, 0.205, 10.159], [9.689, 9.226, 9.531], [6.771, 1.831, 11.881], [2.402, 4.503, 11.725], [9.245, 4.48, 8.041], [2.243, 1.184, 7.724], [7.773, 6.522, 7.408], [9.065, 6.42, 11.547], [4.341, 7.409, 11.276], [9.147, 3.828, 6.533], [1.614, 5.299, 5.275], [2.397, 3.572, 15.444], [8.038, 7.598, 5.072], [1.598, 0.23, 5.322], [6.657, 4.666, 8.668], [1.607, 3.85, 6.079], [4.051, 5.562, 8.591], [10.165, 6.702, 6.437], [6.602, 9.758, 5.551], [7.346, 0.977, 10.657], [1.216, 6.734, 5.998], [0.428, 1.759, 11.782], [4.713, 7.623, 12.803], [5.058, 9.845, 9.45], [2.69, 1.112, 6.154], [3.338, 6.223, 16.24], [2.756, 7.008, 11.282], [9.431, 9.348, 11.114], [4.389, 8.731, 10.361], [1.219, 0.355, 11.721], [8.066, 5.465, 8.589], [4.796, 3.863, 10.44], [8.582, 0.196, 11.339], [8.619, 6.443, 6.036], [5.19, 9.317, 7.922], [2.451, 5.576, 8.346], [8.099, 9.102, 5.702], [5.562, 3.968, 21.111], [4.093, 7.469, 22.498], [2.797, 2.222, 22.873], [4.044, 5.499, 17.596], [5.239, 9.218, 22.924], [6.951, 5.631, 19.162], [8.98, 2.337, 15.502], [8.092, 3.97, 20.921], [6.953, 2.272, 19.338], [6.679, 5.718, 21.402], [1.428, 2.222, 21.398], [1.552, 2.362, 19.347], [10.182, 4.059, 17.988], [5.508, 10.275, 13.027], [1.429, 9.22, 21.396], [0.085, 2.451, 16.842], [10.49, 2.218, 22.925], [2.382, 0.539, 18.681], [6.694, 0.85, 16.955], [2.798, 9.223, 22.871], [2.796, 5.725, 22.872], [4.092, 0.469, 22.501], [8.46, 3.634, 18.895], [5.495, 3.343, 16.598], [2.857, 3.844, 18.808], [4.014, 10.26, 17.909], [0.884, 3.343, 14.944], [6.873, 5.118, 14.964], [5.32, 8.59, 14.376], [2.842, 7.47, 20.914], [1.73, 5.648, 19.303], [5.237, 5.718, 22.924], [1.958, 6.954, 16.731], [8.047, 5.722, 22.877], [3.887, 2.197, 18.377], [7.118, 3.137, 15.444], [0.312, 3.971, 21.112], [6.741, 9.214, 19.334], [0.313, 7.471, 21.111], [10.491, 9.22, 22.924], [9.343, 7.47, 22.504], [7.757, 4.211, 17.157], [1.261, 0.875, 17.104], [6.128, 5.388, 17.201], [9.764, 6.886, 18.26], [4.791, 1.289, 16.741], [4.091, 3.968, 22.502], [8.093, 0.47, 20.919], [1.518, 9.189, 19.222], [8.049, 2.222, 22.878], [8.094, 7.469, 20.919], [3.899, 0.962, 13.697], [2.015, 3.632, 17.033], [6.68, 2.221, 21.404], [6.814, 7.23, 17.127], [8.796, 9.375, 17.835], [4.399, 10.252, 15.302], [2.842, 0.471, 20.915], [5.564, 0.471, 21.112], [9.345, 0.469, 22.502], [0.314, 0.47, 21.108], [1.428, 5.722, 21.398], [1.121, 7.331, 18.51], [5.239, 2.219, 22.928], [6.68, 9.22, 21.401], [7.732, 0.452, 18.598], [5.566, 7.469, 21.11], [9.342, 3.97, 22.505], [8.048, 9.223, 22.876], [7.953, 7.671, 18.674], [2.84, 3.971, 20.917], [10.49, 5.721, 22.926], [6.361, 1.044, 13.14], [5.985, 1.894, 14.342], [8.304, 8.799, 15.817], [7.37, 6.264, 14.037], [7.531, 3.754, 12.297], [10.405, 3.116, 10.086], [10.397, 5.468, 16.24], [9.234, 1.78, 18.303], [8.744, 7.994, 11.627], [4.446, 8.362, 18.968], [7.14, 7.793, 14.309], [9.795, 2.156, 13.533], [3.352, 2.264, 15.221]]}, "structure_after_r2SCAN": {"cell_angstrom": [10.5, 10.5, 28.0], "elements": "O O O O O O O O O Si O O Si Si O Si Si Si O O O O O O O Si O O O O O Si O O O O O O O O O O Si Si Si O Si O O O Si O O O Si Si O O Si Si Si O Si O Si Si O O Si O Si Si O Hf O O O O O O O Hf Hf O O O Hf Hf O Hf O O O Hf Hf O Hf O O O Hf O O O O O O Hf O O O O Hf O O Hf O Hf Hf O O O O Hf O Hf O O O O O Hf O Hf Hf O Hf Hf O Hf O Hf O O Be O Ag Be Ag Ag Ag O O Ag O Ag O", "tags": "1001000100101011101011011101100011011110001100100000001011101111101100002221211212211121211222111111121212112122211111221221121112222212212221221111111111111", "positions_angstrom": [[2.612, 2.721, 9.908], [7.977, 2.748, 6.699], [0.426, 9.484, 7.281], [2.415, 0.164, 12.915], [2.584, 2.646, 5.571], [4.185, 0.449, 6.032], [9.515, 9.741, 5.094], [1.45, 5.629, 9.595], [2.039, 4.202, 7.598], [7.746, 1.691, 7.894], [0.324, 9.59, 11.948], [6.371, 1.012, 7.438], [2.702, 1.221, 9.283], [0.568, 9.525, 5.655], [3.133, 5.15, 15.221], [5.296, 5.147, 9.547], [1.694, 5.87, 11.182], [9.56, 9.828, 8.069], [6.526, 10.295, 10.019], [1.297, 8.131, 5.157], [8.587, 5.927, 10.057], [4.238, 0.759, 9.386], [8.597, 4.931, 5.457], [0.189, 6.144, 11.743], [7.657, 2.111, 9.463], [3.437, 3.388, 11.173], [0.085, 3.268, 6.069], [4.505, 7.347, 15.671], [5.439, 6.436, 10.543], [8.351, 9.051, 7.314], [9.152, 0.88, 7.899], [5.559, 10.349, 6.69], [3.872, 2.427, 12.336], [8.229, 5.798, 12.744], [2.138, 6.81, 7.333], [1.804, 0.269, 10.213], [9.745, 9.233, 9.524], [6.822, 1.88, 11.877], [2.406, 4.527, 11.746], [9.245, 4.48, 8.041], [2.243, 1.184, 7.724], [7.773, 6.522, 7.408], [9.08, 6.466, 11.539], [4.371, 7.471, 11.285], [9.147, 3.828, 6.533], [1.614, 5.299, 5.275], [2.504, 3.678, 15.522], [8.038, 7.598, 5.072], [1.598, 0.23, 5.322], [6.657, 4.666, 8.668], [1.607, 3.85, 6.079], [4.051, 5.562, 8.591], [10.165, 6.702, 6.437], [6.602, 9.758, 5.551], [7.369, 1.014, 10.654], [1.216, 6.734, 5.998], [0.519, 1.808, 11.869], [4.774, 7.68, 12.804], [5.076, 9.882, 9.448], [2.69, 1.112, 6.154], [3.452, 6.331, 16.324], [2.794, 7.032, 11.287], [9.484, 9.395, 11.106], [4.376, 8.807, 10.382], [1.294, 0.394, 11.783], [8.066, 5.465, 8.589], [4.819, 3.937, 10.492], [8.645, 0.256, 11.278], [8.619, 6.443, 6.036], [5.19, 9.317, 7.922], [2.451, 5.576, 8.346], [8.099, 9.102, 5.702], [5.72, 4.073, 21.209], [4.25, 7.573, 22.597], [2.954, 2.326, 22.972], [4.185, 5.605, 17.658], [5.396, 9.323, 23.022], [7.1, 5.719, 19.241], [9.133, 2.4, 15.597], [8.249, 4.074, 21.019], [7.091, 2.37, 19.434], [6.836, 5.823, 21.5], [1.586, 2.326, 21.497], [1.682, 2.466, 19.434], [10.315, 4.157, 18.084], [5.548, 10.362, 13.041], [1.587, 9.325, 21.494], [0.232, 2.534, 16.957], [10.648, 2.323, 23.023], [2.528, 0.645, 18.783], [6.825, 1.05, 17.008], [2.955, 9.328, 22.969], [2.953, 5.829, 22.971], [4.25, 0.573, 22.599], [8.604, 3.722, 18.999], [5.583, 3.451, 16.642], [2.97, 3.951, 18.9], [4.171, 10.38, 18.003], [1.002, 3.429, 15.014], [7.05, 5.148, 15.039], [5.39, 8.659, 14.386], [3.0, 7.575, 21.012], [1.872, 5.754, 19.401], [5.395, 5.822, 23.022], [2.089, 7.064, 16.853], [8.204, 5.826, 22.976], [4.012, 2.312, 18.466], [7.246, 3.15, 15.549], [0.47, 4.076, 21.21], [6.872, 9.322, 19.423], [0.471, 7.575, 21.209], [10.648, 9.325, 23.022], [9.501, 7.574, 22.602], [7.864, 4.219, 17.259], [1.438, 0.973, 17.182], [6.279, 5.447, 17.285], [9.897, 7.031, 18.37], [4.888, 1.406, 16.816], [4.249, 4.072, 22.6], [8.25, 0.575, 21.018], [1.666, 9.299, 19.32], [8.206, 2.326, 22.977], [8.251, 7.574, 21.018], [3.949, 1.036, 13.767], [2.141, 3.723, 17.113], [6.837, 2.325, 21.502], [6.971, 7.287, 17.178], [8.859, 9.478, 17.851], [4.53, 10.352, 15.356], [3.0, 0.575, 21.013], [5.722, 0.575, 21.21], [9.502, 0.573, 22.601], [0.471, 0.575, 21.206], [1.585, 5.826, 21.496], [1.258, 7.441, 18.627], [5.396, 2.324, 23.027], [6.838, 9.324, 21.499], [7.845, 0.562, 18.66], [5.724, 7.574, 21.209], [9.5, 4.074, 22.604], [8.205, 9.327, 22.975], [8.062, 7.775, 18.742], [2.997, 4.075, 21.016], [10.647, 5.825, 23.024], [6.407, 1.124, 13.148], [6.109, 1.994, 14.349], [8.358, 8.91, 15.819], [7.456, 6.304, 14.092], [7.627, 3.78, 12.375], [10.47, 3.147, 10.205], [10.396, 5.612, 16.365], [9.373, 1.857, 18.392], [8.779, 8.046, 11.606], [4.526, 8.507, 19.147], [7.19, 7.84, 14.332], [9.934, 2.24, 13.633], [3.467, 2.371, 15.273]]}, "run_times": ["melt and quench of 2 cells with the learned potential PET-MAD, 64 runs (157 atoms): 2,013 to 5,368 s each on 4 vCPUs (AMD EPYC, Intel Xeon).", "r²SCAN relaxation, 124 runs (157 atoms): 107 to 749 s each on 16 vCPUs (AMD EPYC, Intel Xeon).", "HSE06 single point, 4 runs (157 atoms): 592 to 692 s each on 16 vCPUs (AMD EPYC)."]}